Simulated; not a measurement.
{"formula": "LaPtP", "space_group": "P6_3/mmc", "property": "plasma frequency and Fermi velocity", "method": {"name": "r²SCAN", "program": "The DFT code and BoltzTraP2 26.3.1", "known_error": "In our tests on 28 metals, its plasma frequencies missed the measured ones by 13% in the median and were mostly too high, most of all in the magnets Fe and FeSn, at 1.7 and 2.6 times the measured."}, "notes": ["BoltzTraP2 interpolated the bands from 150 irreducible k-points. The sums over the Fermi surface are at 300 K, without spin–orbit coupling. The plasma frequency is Drude's, unscreened. All electrons are taken to have one mean free path λ, which isn't calculated. Correlations that make electrons heavier are left out."], "values": {"plasma_frequency_eV": 2.76, "rms_fermi_velocity_1e5_m_per_s": 4.77, "resistivity_times_mean_free_path_1e-16_ohm_m2": 31.6, "lowest_plasma_frequency_eV": 1.99, "highest_plasma_frequency_eV": 3.08, "resistivity_times_mean_free_path_along_best_axis_1e-16_ohm_m2": 25.8, "resistivity_times_mean_free_path_along_worst_axis_1e-16_ohm_m2": 57.2}, "structure": {"cell": {"a": 4.222, "c": 8.251}, "sites": [["La", "2a", 0, 0, 0], ["Pt", "2c", "1/3", "2/3", 0.25], ["P", "2d", "1/3", "2/3", 0.75]], "relaxed_in": "r²SCAN", "starting_structure": "a calculated one from the Materials Project"}, "ground_state": {"method": "r²SCAN", "program": "dft", "energy_above_hull_meV_per_atom": 0, "magnetic_order": "none"}, "notes_on_the_results": {"notes": ["The plasma frequency is 3.08 eV in the ab plane and 1.99 along c, with a root mean square of 2.76. On their own k-mesh, these sums have 0.27 states per eV and atom at the Fermi level.", "The resistivity times λ is 25.8 × 10⁻¹⁶ Ω m² in the ab plane and 57.2 along c, with a harmonic mean of 31.6."]}, "run_times": {"this_property": ["r²SCAN single point with band energies, 2 runs (6 atoms, 500 k-points): 15 s (bands at 64 k-points) and 29 s (bands at 150 k-points) on 4 vCPUs (AMD EPYC).", "r²SCAN single point with band energies (6 atoms, 500 k-points, bands at 320 k-points): 12 s on 16 vCPUs (AMD EPYC).", "BoltzTraP2, band interpolation and Boltzmann transport, 2 runs (6 atoms, 6 bands): 4 s (64 irreducible k-points) and 4 s (150 irreducible k-points) on 4 vCPUs (Intel Xeon).", "Together these used 6.7 vCPU-minutes."]}}